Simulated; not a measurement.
{"formula": "SrCaAg2P2", "space_group": "P-3m1", "property": "dielectric response", "method": {"name": "r²SCAN perturbation theory, at 0 K", "program": "dft"}, "notes": ["In our tests on crystals that have gaps under 1.5 eV and no Pb or Bi, the electronic permittivity was up to 40% off.", "The indices and the reflectance, at normal incidence, hold well below the gap and above the vibrations, and the polarisability is by Clausius and Mossotti's relation. A single permittivity is a mean over directions, and the single index and the reflectance follow from the mean electronic permittivity. The principal indices are listed lowest first, and the birefringence is their spread.", "Tensors have x along a and y in the plane of a and b, and a Born tensor is that of the atom at its site's listed position, with a row for each direction of the field.", "The listed frequencies are harmonic, at Γ and transverse, with each degenerate set given once. Stability away from Γ wasn't calculated."], "caution": "Some of these results are doubtful; see the notes after them.", "structure": {"cell": {"a": 4.366, "c": 8.008}, "sites": [["Sr", "1a", 0, 0, 0], ["Ca", "1b", 0, 0, 0.5], ["Ag", "2d", "1/3", "2/3", 0.2678], ["P", "2d", "1/3", "2/3", 0.7399]], "relaxed_in": "r²SCAN", "starting_structure": "a calculated one from the Open Quantum Materials Database"}, "values": {"static_permittivity": 26.2, "electronic_permittivity": 11.5, "ionic_permittivity": 14.7, "refractive_index": 3.39, "principal_refractive_indices": [2.954, 3.591, 3.591], "birefringence": 0.637, "reflectance_below_the_gap": 0.297, "electronic_polarisability_Å3_per_formula_unit": 24.5, "static_permittivity_tensor": [[21.0, 0, 0], [0, 21.0, 0], [0, 0, 36.7]], "electronic_permittivity_tensor": [[12.9, 0, 0], [0, 12.9, 0], [0, 0, 8.73]], "born_charges_e": [{"site": "Sr", "mean": 2.58, "tensor": [[2.32, 0, 0], [0, 2.32, 0], [0, 0, 3.11]]}, {"site": "Ca", "mean": 2.44}, {"site": "Ag", "mean": 0.65, "tensor": [[0.87, 0, 0], [0, 0.87, 0], [0, 0, 0.22]]}, {"site": "P", "mean": -3.17, "tensor": [[-3.25, 0, 0], [0, -3.25, 0], [0, 0, -2.99]]}], "infrared_active_frequencies_cm-1": [80, 101, 138, 149, 219, 243], "permittivity_that_each_adds": [6.48, 0.58, 2.57, 1.73, 0.27, 3.08], "other_optical_frequencies_cm-1": [78, 83, 178, 252], "highest_polar_longitudinal_frequency_cm-1": 286}, "ground_state": {"method": "r²SCAN", "program": "dft", "energy_above_hull_meV_per_atom": 11, "magnetic_order": "none"}, "notes_on_the_results": {"notes": ["The k-mesh may be coarse for the vibrations. It wasn't refined further, since a small error in their forces would change the static permittivity by under 4%.", "The least direct gap is only 0.60 eV in r²SCAN, whose gaps are usually too narrow, so the electronic permittivity and the figures that grow with it may be too large. In our tests r²SCAN's ε∞ was 7% above measurement in GaAs, but 29% in Cu₂O, whose band edge has d states.", "Of the 14.7 that the ions add to the mean permittivity, 6.48 comes from the vibration at 80 cm⁻¹ (kinetic energy 69% P and 29% Ag), 3.08 from that at 243 cm⁻¹ (83% P and 16% Ag) and 2.57 from that at 138 cm⁻¹ (63% Sr, 17% Ag and 14% P). The polar vibrations' mean frequency, weighted by what each adds and taken over inverse squares, is 105 cm⁻¹.", "The lowest optical vibration's kinetic energy is 85% Ag and 15% P, and the highest one's 85% P and 15% Ag.", "The structure's symmetry forbids piezoelectricity.", "The remaining notes are on the crystal's structure and ground state.", "At its size, the gap in r²SCAN is typically 20 to 40% too narrow, by our tests, and can be under half the real one."], "on_the_method": {"known_error": "In our tests against measurements, in r²SCAN, electronic permittivities over 5, in transition metals' compounds, were typically 16% too high (12 crystals), and static ones from 20 to 40 were 16% off (20, mostly measured at room temperature)."}}, "run_times": {"this_property": ["r²SCAN DFPT Γ-point phonons, permittivity and Born charges with their ground state (6 atoms, 375 k-points, further k-points of its own for the field's response): 66 s on 16 vCPUs (AMD EPYC)."]}}